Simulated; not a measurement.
{"formula": "CdHfSiO5", "space_group": "C2/c", "property": "refractive index and optical absorption", "method": {"name": "r²SCAN by independent particles, moved to HSE06's gap, without excitons, local fields, phonons or spin–orbit coupling", "program": "dft", "known_error": "In our tests on 54 crystals with direct gaps over 1.2 eV, it missed the refractive index measured below the gap by 3% on average, while Abbe numbers were about a quarter too high, and absorption near the edge was often only half the measured."}, "notes": ["The remaining notes are on the crystal's structure and ground state.", "The gap in r²SCAN is typically 20 to 30% too narrow, by our tests."], "values": {"refractive_index_at_long_wavelengths": 1.85, "electronic_permittivity": 3.42, "refractive_index_at_589_nm": 1.88, "refractive_index_at_589_nm_by_polarisation": {"at 7° from a": 1.85, "nearly perpendicular to the ab plane": 1.88, "along b": 1.9}, "birefringence_at_long_wavelengths": 0.046, "birefringence_at_589_nm": 0.048, "abbe_number": 45, "onset_of_direct_absorption_at_1_per_μm_eV": 4.89, "onset_above_band_gap_eV": 0.26, "onset_of_direct_absorption_at_10_per_μm_eV": 6.15, "direct_absorption_at_589_nm_per_μm": 0, "efficiency_of_an_ideal_solar_cell_0.5_μm_thick_by_direct_absorption_percent": 0.0}, "structure": {"cell": {"a": 6.831, "b": 8.718, "c": 7.479, "beta": 114.37}, "sites": [["Cd", "4e", 0, 0.3341, 0.25], ["Hf", "4a", 0, 0, 0], ["Si", "4e", 0, 0.6761, 0.25], ["O", "4e", 0, 0.0901, 0.25], ["O", "8f", 0.1021, 0.2154, 0.6322], ["O", "8f", 0.1756, 0.4417, 0.9039]], "relaxed_in": "r²SCAN", "starting_structure": "a calculated one from the Alexandria database"}, "ground_state": {"method": "r²SCAN", "program": "dft", "energy_above_hull_meV_per_atom": 37, "magnetic_order": "none"}, "notes_on_the_results": {"notes": ["Every transition is moved up by 1.08 eV, which makes the least direct gap 4.69 eV, as in HSE06. The band gap in HSE06 is 4.62 eV, and without phonons nothing is absorbed between the two.", "The transition across r²SCAN's least direct gap, at Γ, is weak: its Kane energy 2|p|²/m is 0.90 eV, as a mean over polarisations. That is summed over the 2 transitions within about 0.03 eV of the lowest. The first transition at that point whose mean Kane energy is 1 eV or more lies 0.94 eV higher.", "Some polarisation reaches 1 per μm at 4.72 eV, and at 5.23 eV all of them do, a spread of 0.51 eV. The first polarisation lies at 7° from a and the last along b, 90° apart.", "Up to 12 eV, the mean ε₂, smoothed by 0.1 eV, has a peak of 4.4 at 8.3 eV.", "The onsets share the error of HSE06's gap. In our tests on crystals other than halides to which it gave 4 to 6 eV, HSE06 missed 14 measured band gaps by 0.4 eV on average, nearly always too narrow, and 28 edges of absorption by as much, either way."]}, "run_times": {"this_property": ["HSE06 single point with band energies (16 atoms, 30 k-points, bands at 4 k-points): 22 s on 16 vCPUs (Intel Xeon).", "r²SCAN single point with independent-particle optics (16 atoms, 100 k-points, 136 bands, k·p interpolation between the k-points): 1.9 min on 4 vCPUs (Intel Xeon).", "r²SCAN single point with independent-particle optics (16 atoms, 100 k-points, 1 k-point for the optics, 37 empty bands): 43 s on 4 vCPUs (Intel Xeon).", "Together these used 17 vCPU-minutes."]}}